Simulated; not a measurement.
{"formula": "Mg5SeS4", "space_group": "I4/mmm", "property": "effective masses", "method": {"name": "r²SCAN without spin–orbit coupling or phonons, as the bare bands' conductivity masses, averaged over each edge's carriers at 300 K", "program": "The DFT code and BoltzTraP2 26.3.1", "known_error": "In our tests against HSE06 with spin–orbit coupling, r²SCAN's mean masses were 8% off for the electrons of 12 semiconductors and 13% off for the holes of nine, which were mostly too light."}, "notes": ["A carrier's mass is the harmonic mean over directions.", "The distance to the next band is the least at one k-point, among the states within 0.1 eV of the edge.", "Spin–orbit coupling splits a degenerate valence top, and can make the holes' density-of-states mass lighter.", "Coordinates of k are in the reciprocal axes of the conventional cell.", "The remaining notes are on the crystal's structure and ground state.", "The gap in r²SCAN is typically 20 to 30% too narrow, by our tests."], "structure": {"cell": {"a": 3.722, "c": 26.273}, "sites": [["Mg", "2a", 0, 0, 0], ["Mg", "4e", 0, 0, 0.2003], ["Mg", "4e", 0, 0, 0.3964], ["Se", "2b", 0, 0, 0.5], ["S", "4e", 0, 0, 0.1018], ["S", "4e", 0, 0, 0.2989]], "relaxed_in": "r²SCAN", "starting_structure": "a calculated one from the Alexandria database"}, "values": {"electron_mass_mₑ": 0.36, "electron_masses_by_direction_mₑ": {"in the ab plane": 0.36, "along c": 0.37}, "electron_density_of_states_mass_mₑ": 0.72, "effective_density_of_conduction_states_at_300_K_per_cm3": 1.5e+19, "conduction_bottom_at": "zone-boundary point k = (0.5, 0.5, 0)", "distance_to_the_next_conduction_band_eV": 0.19, "hole_mass_mₑ": 1.0, "hole_masses_by_direction_mₑ": {"in the ab plane": 0.96, "along c": 1.3}, "hole_density_of_states_mass_mₑ": 3.1, "effective_density_of_valence_states_at_300_K_per_cm3": 1.4e+20, "valence_top_at": "Γ", "distance_to_the_next_valence_band_eV": 0.0}, "ground_state": {"method": "r²SCAN", "program": "dft", "energy_above_hull_meV_per_atom": 13, "magnetic_order": "none"}, "notes_on_the_results": {"notes": ["Two bands meet at the valence top."]}, "run_times": {"this_property": ["r²SCAN single point with band energies, 2 runs (10 atoms, 49 k-points): 3 s (bands at 1 k-point) and 8 s (bands at 40 k-points) on 4 vCPUs (AMD EPYC).", "r²SCAN single point with band energies, 5 runs (10 atoms, 49 k-points): from 6 s (bands at 139 k-points) to 12 s (bands at 320 k-points) on 16 vCPUs, summing to 40 s.", "BoltzTraP2, band interpolation and Boltzmann transport (10 atoms, 7 bands, 639 irreducible k-points): 26 s on 4 vCPUs (AMD EPYC).", "Together these used 13 vCPU-minutes."]}}